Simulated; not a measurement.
{"formula": "AgPS2", "space_group": "C2/c", "property": "spin–orbit splittings at the band edges", "method": {"name": "r²SCAN with spin–orbit coupling", "program": "dft", "known_error": "In our tests on 11 semiconductors with no atom heavier than tellurium, r²SCAN's split-off energies were typically 5% under the measured ones (in Carrier and Wei, arXiv:cond-mat/0403409), while its gaps are usually too narrow, and its spin splittings have had only one test against measurement (Sakano et al., arXiv:1205.3005)."}, "notes": ["The bands, and so the gap, were made self-consistent with spin–orbit coupling, with no atom moved.", "The crystal has an inversion, which with time reversal keeps every level twofold, so no band's spins are split.", "Coordinates of k are in the reciprocal axes of the conventional cell.", "The remaining notes are on the crystal's structure and ground state.", "r²SCAN puts Cu's and Ag's filled d levels too high, so such a compound's gap is typically 0.6 to 1.1 eV too narrow, and can close."], "values": {"r²SCAN_gap_without_the_coupling_eV": 1.72, "r²SCAN_gap_with_the_coupling_eV": 1.71, "valence_top_at": "Γ", "conduction_bottom_at": "near k = (1, 0.08, 0)", "valence_spin_splitting_meV": 0, "valence_spin_splitting_coefficient_α_eV_Å": 0, "conduction_spin_splitting_meV": 0, "conduction_spin_splitting_coefficient_α_eV_Å": 0}, "structure": {"cell": {"a": 12.59, "b": 4.573, "c": 12.398, "beta": 90.08}, "sites": [["Ag", "4a", 0, 0, 0], ["Ag", "4e", 0, 0.3546, 0.25], ["P", "8f", 0.2238, 0.1403, 0.854], ["S", "8f", 0.0925, 0.3817, 0.9053], ["S", "8f", 0.1649, 0.0282, 0.1996]], "relaxed_in": "r²SCAN", "starting_structure": "a guess, made by putting other elements into another crystal's structure, and relaxing or resizing it with learned potentials"}, "ground_state": {"method": "r²SCAN", "program": "dft", "energy_above_hull_meV_per_atom": 80, "magnetic_order": "none"}, "notes_on_the_results": {"notes": ["Without the coupling, neither edge is a threefold level that lies clear of the other bands, so no split-off energy is given.", "The remaining notes are on the crystal's structure and ground state.", "Another structure of this formula, one built by analogy with a form of AgAsS₂, in space group R-3, lies 12 meV per atom below the crystal."]}, "run_times": {"this_property": ["r²SCAN+SOC single point with band energies (16 atoms, 24 k-points, with a search for the band edges over many further k-points): 18 s on 16 vCPUs (AMD EPYC)."]}}